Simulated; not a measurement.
{"title": "On NiCl₂(10-14), one Ni atom takes 2 PMe₃", "sort": "ligand addition", "process": "A model of a step in thermal atomic layer etching. Materials and reagents are varied systematically, so this pair needn't be a known or workable etch.", "surface": "NiCl₂(10-14). The reacting atom is one of the top Ni atoms, chosen for its low coordination. It starts with 5 Cl as neighbours, of which no Cl is terminal.", "notation": "Each energy is that of its equation's right side less the left, so it's negative where energy is released. What isn't in square brackets is a gas. PMe₃ is trimethylphosphine.", "series": [{"series": "On chlorides, heavier halides and chlorinated surfaces, a metal atom takes 2 PMe₃", "what_changes": "the surface", "here": "NiCl₂(10-14)"}, {"series": "On the (10-14) face of a dichloride of the CdCl₂ type, a metal atom takes 2 PMe₃", "what_changes": "the compound", "here": "NiCl₂"}, {"series": "On NiCl₂(10-14), one Ni atom takes 2 of a neutral base", "what_changes": "the ligand", "here": "PMe₃"}, {"series": "On NiCl₂(10-14), one Ni atom takes one PMe₃ after another", "what_changes": "their number", "here": 2}], "method": {"slab": "The slab was cut from the crystal, at r²SCAN+rVV10's lattice, as a stoichiometric and nonpolar one whose ending the learned potential PET-MAD chose. Both its sides were relaxed in r²SCAN+rVV10 before its lowest atoms were held. Its ions start in high spin, all parallel. The searches for lower electronic states keep that order, and no Hubbard U is used. For this record DFT relaxed all but the 18 held atoms of the slab's 72 (Ni₂₄Cl₄₈), in a periodic cell of 12.48 by 12.48 Å at 112° (1.44 nm²) that is 27.5 Å high.", "dft": "Plane-wave PAW DFT in our DFT code, with a cutoff of 570 eV (around which the plane waves fade out), the Γ point alone, Gaussian smearing of 0.02 eV and a dipole correction. Each gas is one molecule in a box, at the same cutoff. Structures were converged on r²SCAN+rVV10's own forces, to 0.03 eV/Å unless a doubt says otherwise, by our optimiser, in which a learned potential only chooses the next point. Each energy is then a single point with a search for lower electronic states, magnetic ones included. The values in HSE06-D3(BJ), rev-vdW-DF2, RPBE and ωB97M-V are such single points on r²SCAN+rVV10's structures, and not those methods' own minima or saddles. RPBE has no dispersion term, so can put a state that dispersion binds, as it does a large adsorbed molecule, far too high.", "search": "Each changed surface was searched with the potential PET-MAD-S 1.6, learned from r²SCAN without spin, with D3(BJ) added, in 288 to 672 relaxations from random starts, short hot dynamics, ligands placed anew and hops of anions. That potential was shown Mg in place of Ni, and Zn for the reacting atom, and in a second search Ni itself there, for low spin. The lowest forms were then annealed and ranked again by a second learned potential, for further starts. Only forms in which every ligand is whole and bonded to the reacting atom, and no other metal atom has moved by over 1.6 Å, were counted. Those counts include a deeper search, from new starts and with more moves of anions, for the surface with 2 PMe₃ on its Ni atom and the surface without its Ni atom and 2 Cl. The vacancy was also searched without the limit on moves, which gained 0.1 eV at most. Molecules' shapes and spins were searched with the learned potential OrbMol-v2. DFT relaxed the lowest one or few of each, and its own lowest is given. A lower form may exist.", "crystal": "The bulk crystal is NiCl₂ in the space group R-3m, relaxed in r²SCAN+rVV10, with a 7×7×7 mesh of k-points. It starts as a ferromagnet, and its largest moment in μB ends at 1.7 in HSE06-D3(BJ), 1.5 in RPBE, 1.4 in rev-vdW-DF2, 1.6 in r²SCAN+rVV10 and 1.7 in ωB97M-V."}, "known_errors": ["This sort of step hasn't been checked against measurements on surfaces.", "A search with twice the effort and another seed led DFT to a form of one of the changed surfaces over 0.1 eV lower in 11 of 46 repeated cases (by up to 1.33 eV). Those repeats were made without any deeper search. On halides, slabs with 1.5 to 2.1 times the atoms changed 12 cases' energies by 0.076 eV on average (2.1% of their mean size), and by at most 0.22. VASP, on the same structures and where it found the same total moments, changed 26 cases' energies by 0.035 eV on average (1.3% of their mean size), and by at most 0.18. A finer k-mesh changed 24 cases' energies by 0.007 eV on average (0.2% of their mean size), and by at most 0.08.", "With two or more ligands on the atom, one search alone can miss a far lower form. ", "Molecules and crystals passed our check of the changes between like cases, against measured or tabulated enthalpies, which include the vibrations that these energies lack. r²SCAN+rVV10's mean errors, with their shares of the enthalpies' mean size, were 0.17 eV (5%) for 19 sublimations of halides, 0.10 eV (9%) for 13 gaseous dimers and adducts, 0.31 eV (33%) for 9 gas reactions that each exchange two to four F for Cl (half of it from InF₃ alone) and 0.33 eV (35%) for 4 reactions that form gaseous acetylacetonates. In the first two groups its values mostly lie above the enthalpies. On r²SCAN+rVV10's structures the four shares were 4, 8, 50 and 52% in HSE06-D3(BJ); 11, 10, 39 and 46% in rev-vdW-DF2; 43, 42, 41 and 53% in RPBE; 4, 5, 35 and 24% in ωB97M-V.", "Energies are electronic ones, extrapolated to no smearing, with no zero-point, thermal or entropy terms and no spin–orbit coupling. They hold for this slab and coverage, and the slab's size wasn't varied for this case.", "These are differences between minima. No barrier was calculated, nor any decomposition of the ligands, and each gas is the one written molecule, though some would condense or form larger ones."], "values": [{"quantity": "energy to take up the last ligand", "definition": "[the surface with 1 PMe₃ on its Ni atom] + PMe₃ → [the surface with 2 PMe₃ on its Ni atom]", "eV": {"r²SCAN+rVV10": -0.36, "HSE06-D3(BJ)": -0.09, "rev-vdW-DF2": -0.92, "RPBE": 0.19}, "agreement": "The 3 methods with dispersion agree on the sign, and span 0.83 eV, at least twice the size of r²SCAN+rVV10's value. RPBE, without dispersion, has the opposite sign to r²SCAN+rVV10."}, {"quantity": "energy for the atom to leave with its ligands", "definition": "[the surface with 2 PMe₃ on its Ni atom] → [the surface without its Ni atom and 2 Cl] + NiCl₂(PMe₃)₂", "eV": {"r²SCAN+rVV10": 2.05, "HSE06-D3(BJ)": 1.95, "rev-vdW-DF2": 1.79, "RPBE": -0.43}, "agreement": "The 3 methods with dispersion agree on the sign, and span 0.26 eV, or 13% of r²SCAN+rVV10's value. RPBE, without dispersion, has the opposite sign to r²SCAN+rVV10."}, {"quantity": "energy for the atom to leave as its plain halide", "definition": "[the starting surface] → [the surface without its Ni atom and 2 Cl] + NiCl₂", "eV": {"r²SCAN+rVV10": 3.42, "HSE06-D3(BJ)": 3.31, "rev-vdW-DF2": 2.75, "RPBE": 1.39, "ωB97M-V": 3.47}, "agreement": "The 4 methods with dispersion agree on the sign, and span 0.72 eV, or 21% of r²SCAN+rVV10's value. RPBE, without dispersion, has the same sign as r²SCAN+rVV10."}, {"quantity": "energy of the whole removal from this site", "definition": "[the starting surface] + 2 PMe₃ → [the surface without its Ni atom and 2 Cl] + NiCl₂(PMe₃)₂", "eV": {"r²SCAN+rVV10": 0.04, "HSE06-D3(BJ)": 0.28, "rev-vdW-DF2": -0.72, "RPBE": -1.03, "ωB97M-V": 0.56}, "agreement": "The 4 methods with dispersion disagree on the sign, and span 1.28 eV. RPBE, without dispersion, has the opposite sign to r²SCAN+rVV10."}, {"quantity": "energy of the whole removal from the bulk crystal", "definition": "[one Ni atom's share of the bulk crystal] + 2 PMe₃ → NiCl₂(PMe₃)₂", "eV": {"r²SCAN+rVV10": -0.77, "HSE06-D3(BJ)": -0.46, "rev-vdW-DF2": -1.44, "RPBE": -1.53, "ωB97M-V": -0.29}, "agreement": "The 4 methods with dispersion agree on the sign, and span 1.15 eV, or 149% of r²SCAN+rVV10's value. RPBE, without dispersion, has the same sign as r²SCAN+rVV10."}], "notes": ["For the surface with 2 PMe₃ on its Ni atom, a form whose total moment is 2 μB larger lies only 0.17 eV higher in r²SCAN+rVV10. The other methods didn't calculate it.", "With 2 PMe₃, the Ni atom has moved 2.4 Å from its site, and is already partly removed.", "For NiCl₂(PMe₃)₂, a form whose total moment is 2 μB larger lies only 0.18 eV higher in r²SCAN+rVV10. The other methods didn't calculate it.", "In RPBE and rev-vdW-DF2 a slab has next to no gap where r²SCAN+rVV10 gives it one, so those values are less sure.", "HSE06-D3(BJ)'s values are less sure, since the program warned of the surface with 2 PMe₃ on its Ni atom (dispersion reference change)."], "states": {"about": "All of these are r²SCAN+rVV10's, unless a key names another method. An atom's number is its place in the cell, and a bonded neighbour is any atom within about 1.3 times the sum of the covalent radii. Atoms' moments are Hirshfeld's. A slab's gap and edges are those of the whole thin slab at its k-points, surface states and underside included, so they aren't the material's own. Where a molecule has no bound empty level, its LUMO is a state of its box. The dipole is the whole cell's, and is positive where its positive end is on top. Numbers differ from state to state. Positions are those of the reacting atom, its ligands and their bonded neighbours, or of the atoms around a vacancy, with the vacuum along +z.", "each": [{"state": "the starting surface", "formula": "Ni₂₄Cl₄₈", "bonded_neighbours_Å": {"Ni23": "Cl61 2.30, Cl66 2.30, Cl48 2.32, Cl58 2.41, Cl57 2.41"}, "bonds_that_tie_it_to_the_surface_Å": {"Ni23": [2.3, 2.3, 2.32, 2.41, 2.41]}, "bader_charges_e": {"Ni23": 1.11}, "moments_muB": {"cell": 48.0, "Ni23": 1.62, "sizes on the other Ni": "1.59 to 1.62"}, "gap_eV": {"r²SCAN+rVV10": 1.77, "HSE06-D3(BJ)": 3.66}, "band_edges_from_the_vacuum_eV": {"r²SCAN+rVV10": {"highest_filled": -6.74, "lowest_empty": -4.97}, "HSE06-D3(BJ)": {"highest_filled": -7.54, "lowest_empty": -3.88}}, "dipole_e_Å": 0.0, "positions_Å": "Ni23 9.66 1.98 13.49; Cl48 9.74 2.10 11.17; Cl57 9.17 4.34 13.56; Cl58 12.03 2.41 13.56; Cl61 10.26 -0.20 13.86; Cl66 7.41 1.73 13.87"}, {"state": "the surface with 1 PMe₃ on its Ni atom", "formula": "Ni₂₄PC₃H₉Cl₄₈", "other_starts_relaxed_by_dft_lie_higher_by_eV": [0.0, 0.0, 0.0, 0.02, 0.02], "bonded_neighbours_Å": {"Ni23": "P73 2.30, Cl66 2.38, Cl61 2.38, Cl58 2.47, Cl57 2.47, Cl48 2.51"}, "bonds_that_tie_it_to_the_surface_Å": {"Ni23": [2.38, 2.38, 2.47, 2.47, 2.51]}, "ligands'_bonds_to_metal_atoms_Å": ["PMe₃: P73–Ni23 2.30"], "rise_from_its_starting_place_Å": 0.31, "bader_charges_e": {"Ni23": 0.99, "P73": 1.81, "sum over the ligands": 0.29}, "moments_muB": {"cell": 48.0, "Ni23": 1.54, "sizes on the other Ni": "1.59 to 1.62"}, "gap_eV": {"r²SCAN+rVV10": 1.22, "HSE06-D3(BJ)": 3.04}, "dipole_e_Å": 0.83}, {"state": "the surface with 2 PMe₃ on its Ni atom", "formula": "Ni₂₄P₂C₆H₁₈Cl₄₈", "other_starts_relaxed_by_dft_lie_higher_by_eV": [0.0, 0.0, 0.17, 0.2, 0.31, 0.36, 0.41], "bonded_neighbours_Å": {"Ni23": "P86 2.14, P73 2.15, Cl61 2.24, Cl55 2.25"}, "bonds_that_tie_it_to_the_surface_Å": {"Ni23": [2.24, 2.25]}, "ligands'_bonds_to_metal_atoms_Å": ["PMe₃: P73–Ni23 2.15", "PMe₃: P86–Ni23 2.14"], "rise_from_its_starting_place_Å": 2.04, "bader_charges_e": {"Ni23": 0.51, "P73": 1.91, "P86": 1.88, "sum over the ligands": 0.81}, "moments_muB": {"cell": 46.0, "Ni23": 0.02, "sizes on the other Ni": "1.58 to 1.62"}, "gap_eV": {"r²SCAN+rVV10": 0.41, "HSE06-D3(BJ)": 2.7}, "band_edges_from_the_vacuum_eV": {"r²SCAN+rVV10": {"highest_filled": -4.44, "lowest_empty": -4.03}, "HSE06-D3(BJ)": {"highest_filled": -5.71, "lowest_empty": -3.01}}, "dipole_e_Å": 1.3, "positions_Å": "Ni23 10.63 1.20 15.52; Cl55 12.56 0.17 16.10; Cl61 10.34 -0.40 13.99; P73 11.16 2.80 16.86; C74 12.93 3.20 16.89; C75 10.80 2.38 18.59; C76 10.48 4.46 16.61; H77 13.51 2.37 17.28; H78 13.07 4.09 17.51; H79 13.27 3.42 15.88; H80 11.32 1.45 18.83; H81 11.16 3.17 19.26; H82 9.74 2.23 18.75; H83 10.82 4.84 15.65; H84 9.39 4.49 16.62; H85 10.86 5.11 17.40; P86 8.50 1.35 15.57; C87 7.57 2.65 16.46; C88 7.61 1.25 13.99; C89 7.93 -0.15 16.45; H90 7.67 3.61 15.94; H91 7.93 2.77 17.48; H92 6.52 2.37 16.48; H93 6.55 1.48 14.14; H94 7.69 0.23 13.61; H95 8.07 1.90 13.25; H96 6.83 -0.19 16.43; H97 8.27 -0.13 17.48; H98 8.33 -1.02 15.95"}, {"state": "PMe₃", "formula": "PC₃H₉", "bader_charges_e": {"P1": 1.6}}, {"state": "the surface without its Ni atom and 2 Cl", "formula": "Ni₂₃Cl₄₆", "other_starts_relaxed_by_dft_lie_higher_by_eV": [0.0, 1.11], "bonded_neighbours_Å": {"Cl47": "Ni19 2.32, Ni16 2.32", "Cl57": "Ni23 2.20, Ni19 2.41", "Cl56": "Ni22 2.20, Ni16 2.41", "Ni23": "Cl57 2.20, Cl59 2.24, Cl60 2.29, Cl58 2.30", "Ni22": "Cl56 2.20, Cl63 2.24, Cl54 2.29, Cl45 2.29", "Cl59": "Ni23 2.24, Ni17 2.34", "Ni21": "Cl52 2.36, Cl53 2.37, Cl55 2.38, Cl58 2.40, Cl33 2.40, Cl60 2.44", "Ni17": "Cl61 2.29, Cl33 2.32, Cl59 2.34, Cl48 2.39, Cl60 2.41"}, "moments_muB": {"cell": 46.0, "sizes on the other Ni": "1.59 to 1.64"}, "gap_eV": {"r²SCAN+rVV10": 1.41, "HSE06-D3(BJ)": 3.27}, "dipole_e_Å": 0.2, "positions_Å": "Ni17 15.47 -1.84 13.50; Ni21 15.00 0.59 11.11; Ni22 6.77 4.25 13.47; Ni23 12.85 0.17 13.47; Cl47 9.73 2.09 11.12; Cl56 8.97 4.28 13.61; Cl57 12.05 2.21 13.61; Cl59 13.18 -2.00 13.97"}, {"state": "NiCl₂(PMe₃)₂", "formula": "NiP₂C₆H₁₈Cl₂", "other_starts_relaxed_by_dft_lie_higher_by_eV": [0.18], "bonded_neighbours_Å": {"Ni1": "Cl3 2.15, Cl2 2.15, P4 2.19, P17 2.19"}, "bader_charges_e": {"Ni1": 0.54, "Cl2": -0.6, "Cl3": -0.6, "P4": 1.88, "P17": 1.88}, "homo_lumo_gap_eV": {"r²SCAN+rVV10": 2.25, "HSE06-D3(BJ)": 4.33}, "positions_Å": "Ni1 10.00 9.50 10.00; Cl2 10.28 7.73 11.19; Cl3 9.71 11.27 8.81; P4 8.53 10.15 11.50; C5 7.15 8.99 11.71; C6 9.24 10.31 13.17; C7 7.69 11.74 11.26; H8 7.55 8.01 11.95; H9 6.48 9.33 12.51; H10 6.59 8.92 10.78; H11 10.00 11.08 13.16; H12 9.69 9.36 13.45; H13 8.46 10.58 13.89; H14 7.00 11.93 12.08; H15 8.43 12.54 11.21; H16 7.15 11.73 10.31; P17 11.46 8.85 8.51; C18 10.77 8.70 6.83; C19 12.30 7.26 8.75; C20 12.85 10.01 8.30; H21 10.00 7.92 6.83; H22 11.55 8.43 6.12; H23 10.31 9.65 6.55; H24 11.57 6.46 8.79; H25 13.00 7.08 7.93; H26 12.84 7.27 9.70; H27 12.44 11.00 8.06; H28 13.40 10.08 9.24; H29 13.52 9.68 7.51"}, {"state": "NiCl₂", "formula": "NiCl₂", "bonded_neighbours_Å": {"Ni1": "Cl3 2.04, Cl2 2.04"}, "bader_charges_e": {"Ni1": 0.99, "Cl3": -0.49}, "moments_muB": {"molecule": 2.0, "Ni1": 1.55, "Cl2": 0.22, "Cl3": 0.22}}]}, "run_times": ["r²SCAN+rVV10 relaxation in our DFT code, with the learned potential PET-MAD choosing the steps, 23 runs (69 to 98 atoms): 149 to 835 s each on 16 vCPUs (AMD EPYC, Intel Xeon).", "r²SCAN+rVV10 single point in our DFT code, with a search for lower electronic states, 23 runs (69 to 98 atoms): 85 to 341 s each on 16 vCPUs (AMD EPYC, Intel Xeon).", "search for low forms with the learned potential PET-MAD and D3(BJ), 7 runs (69 to 98 atoms): 686 to 1,917 s each on 16 vCPUs (AMD EPYC, Intel Xeon).", "search for low forms with the learned potential PET-MAD and D3(BJ), 3 runs (69 to 72 atoms): 618 to 865 s each on 32 vCPUs (AMD EPYC, Intel Xeon).", "rev-vdW-DF2 single point in our DFT code, with a search for lower electronic states, 5 runs (69 to 98 atoms): 80 to 143 s each on 16 vCPUs (AMD EPYC).", "RPBE single point in our DFT code, with a search for lower electronic states, 5 runs (69 to 98 atoms): 42 to 109 s each on 16 vCPUs (AMD EPYC).", "HSE06-D3(BJ) single point in our DFT code, with a search for lower electronic states, 5 runs (69 to 98 atoms): 21 to 50 s each on one H200.", "ωB97M-V single point in our DFT code, with a search for lower electronic states, 4 runs (69 to 85 atoms): 49 to 71 s each on one H200.", "anneals by molecular dynamics, and relaxations with a learned potential, and not DFT, 4 runs (69 to 98 atoms): 103 to 121 s each on one shared H100.", "search for a molecule's low forms with the learned potential OrbMol-v2, 3 runs (3 to 29 atoms): 17 to 193 s each on 8 vCPUs (AMD EPYC).", "r²SCAN+rVV10 relaxation of a molecule in our DFT code, with the learned potential OrbMol-v2 choosing the steps, 4 runs (3 to 29 atoms): 23 to 322 s each on 16 vCPUs (AMD EPYC).", "r²SCAN+rVV10 single point of a molecule in our DFT code, with a search for lower electronic states, 2 runs (3 to 13 atoms): 38 to 88 s each on 8 vCPUs (AMD EPYC).", "rev-vdW-DF2 single point of a molecule in our DFT code, with a search for lower electronic states, 2 runs (3 to 13 atoms): 22 to 54 s each on 8 vCPUs (AMD EPYC).", "RPBE single point of a molecule in our DFT code, with a search for lower electronic states, 2 runs (3 to 13 atoms): 13 to 25 s each on 8 vCPUs (AMD EPYC).", "HSE06-D3(BJ) single point of a molecule in our DFT code, with a search for lower electronic states (13 atoms): 32 s on 8 vCPUs (AMD EPYC).", "ωB97M-V single point of a molecule in our DFT code, with a search for lower electronic states (13 atoms): 83 s on 8 vCPUs (AMD EPYC).", "r²SCAN+rVV10 single point of a molecule in our DFT code, with a search for lower electronic states, 2 runs (29 atoms): 144 to 174 s each on 16 vCPUs (AMD EPYC).", "rev-vdW-DF2 single point of a molecule in our DFT code, with a search for lower electronic states (29 atoms): 52 s on 16 vCPUs (AMD EPYC).", "RPBE single point of a molecule in our DFT code, with a search for lower electronic states (29 atoms): 51 s on 16 vCPUs (AMD EPYC).", "HSE06-D3(BJ) single point of a molecule in our DFT code, with a search for lower electronic states, 2 runs (3 to 29 atoms): 13 to 18 s each on one H200.", "ωB97M-V single point of a molecule in our DFT code, with a search for lower electronic states, 2 runs (3 to 29 atoms): 22 to 51 s each on one H200.", "r²SCAN+rVV10 single point of the bulk crystal in our DFT code, with a search for lower electronic states (3 atoms): 4 s on 16 vCPUs (AMD EPYC).", "rev-vdW-DF2 single point of the bulk crystal in our DFT code, with a search for lower electronic states (3 atoms): 5 s on 16 vCPUs (AMD EPYC).", "RPBE single point of the bulk crystal in our DFT code, with a search for lower electronic states (3 atoms): 4 s on 16 vCPUs (AMD EPYC).", "HSE06-D3(BJ) single point of the bulk crystal in our DFT code, with a search for lower electronic states (3 atoms): 46 s on 16 vCPUs (AMD EPYC).", "ωB97M-V single point of the bulk crystal in our DFT code, with a search for lower electronic states (3 atoms): 14 s on one H200."]}